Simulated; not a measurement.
{"material": "amorphous Hf₆₉La₂₆Zr₅ oxynitride with 7% N", "family": "amorphous high-κ oxides", "design": {"base": "Hf", "second": "La", "second_percent": 26, "third": "Zr", "third_percent": 5, "fourth": null, "fourth_percent": 0, "nitrogen": 7}, "nominal_atomic_percent": {"Hf": 24.58, "La": 9.26, "N": 4.51, "O": 59.87, "Zr": 1.78}, "method": "One cell of this glass, which learned potentials quenched from the melt and DFT then relaxed. One cell's values scatter about the glass's. Springs kept the hot anions from pairing. So fast a quench leaves more disorder than a real glass has, and the composition may really crystallise or unmix. VASP then calculated the cells in r²SCAN+rVV10 at one k-point, without spin. A cell counts as relaxed if no force is over 0.15 eV/Å. A learned potential proposes how the ions follow a strain or a field, and directions in which it slides are pinned. That can leave one cell's modulus a fifth too high. The moduli are Voigt's averages, an upper bound. Neighbours are counted within 1.32 times the cation's usual distance to its three nearest anions, and their means are over the cations. The mean bond length averages each kind of bond's median. The formation energy is from the elements' crystals and molecules, whose runs had their own cutoff and k-meshes, with no correction. The electrons' responses are plain r²SCAN's. The spectrum is of independent electrons on a finer mesh, with the empty bands raised by HSE06's shift. Tauc's line is fitted where α is 30,000 to 200,000 per cm, and no gap is given where it ends well below the cells' lowest transitions. The index is at 633 nm, from ε∞ in a finite field, with that spectrum's dispersion.", "check_against_measurements": {"summary": "Against measurements on dense films and bulk glasses of oxides and oxynitrides, this method's mean error, and its root-mean-square error in a change, were: density 1% low and 5% (45 cases); Young's modulus 18% low and 21% (29 cases); index 1% high and 3% (34 cases); dielectric constant κ 3% low and 37% (76 cases); Tauc gap 13% low and 23% (31 cases, and 1 with no value). Over amorphous materials of all sorts, they were 1% high and 2% for 50 bond lengths, and 1% high and 13% for 53 coordination numbers. No formation energy or thermal conductivity was compared.", "properties": {"density": {"bar": "met", "least_change_taken_as_resolved": "12%"}, "Young's modulus": {"bar": "missed, with an error in a change of 21% (23% among films), against a bar of 11% and 64% for predicting no change", "least_change_taken_as_resolved": "26%"}, "refractive index": {"bar": "missed, with an error in a change of 4.1% among films, against a bar of 3.5% and 19% for predicting no change", "least_change_taken_as_resolved": "7%"}, "dielectric constant κ": {"bar": "missed, with an error in a change of 37% (45% among films), against a bar of 15% and 90% for predicting no change", "least_change_taken_as_resolved": "57%"}, "Tauc gap": {"bar": "missed, with an error in a change of 23%, against a bar of 9% and 39% for predicting no change", "least_change_taken_as_resolved": "26%"}, "mean bond length": {"bar": "missed, with an error in a change of 2.7% among films, against a bar of 2% and 22% for predicting no change", "least_change_taken_as_resolved": "4%"}, "mean coordination number": {"bar": "missed, with an error in a change of 13% (15% among films), against a bar of 10% and 69% for predicting no change", "least_change_taken_as_resolved": "17%"}}}, "atoms_in_the_cell": {"Hf": 25, "La": 9, "N": 5, "O": 60, "Zr": 2}, "density_g_per_cm3": 8.091, "youngs_modulus_gpa": 123.887, "mean_coordination": 6.194, "mean_bond_length_angstrom": 2.219, "formation_energy_ev_per_atom": -3.563, "static_dielectric_constant": 18.163, "refractive_index": 2.1, "tauc_gap_ev": 4.37, "bulk_modulus_gpa": 112.218, "shear_modulus_gpa": 47.069, "electronic_dielectric_constant": 4.261, "hse06_gap_between_levels_at_gamma_ev": 4.657, "failures": [], "structure_from_the_learned_potential": {"cubic_cell_side_angstrom": 11.249, "positions_angstrom": {"Hf": [[1.015, 8.472, 0.789], [8.503, 8.17, 0.012], [3.781, 4.476, 4.149], [5.702, 9.622, 4.637], [1.441, 0.055, 6.797], [10.186, 8.495, 6.718], [9.865, 10.588, 9.078], [7.991, 2.935, 8.347], [2.487, 5.584, 0.902], [0.952, 3.383, 2.823], [5.396, 7.069, 10.835], [11.096, 2.633, 5.907], [7.311, 0.607, 10.422], [10.636, 1.832, 10.785], [1.299, 5.66, 6.035], [8.073, 10.883, 2.071], [5.309, 6.785, 5.519], [0.013, 10.861, 3.913], [7.798, 6.189, 8.735], [4.394, 10.572, 1.178], [2.067, 11.08, 10.394], [9.102, 2.683, 2.461], [1.813, 3.33, 9.096], [6.772, 9.198, 7.909], [6.099, 2.854, 4.842]], "La": [[10.072, 7.425, 3.253], [8.315, 0.411, 5.72], [4.611, 4.916, 8.085], [6.641, 5.706, 2.625], [1.975, 7.556, 8.809], [10.265, 5.254, 11.17], [4.741, 0.831, 7.913], [2.548, 8.203, 3.905], [4.513, 2.884, 0.742]], "N": [[9.096, 1.221, 9.186], [5.711, 4.729, 5.278], [10.87, 0.629, 5.693], [6.183, 10.414, 6.389], [8.713, 9.613, 7.64]], "O": [[8.67, 4.415, 9.475], [9.612, 0.459, 3.067], [0.11, 9.919, 7.762], [0.634, 7.372, 6.92], [10.05, 9.237, 4.893], [0.637, 5.091, 1.823], [11.115, 3.522, 9.818], [8.455, 9.004, 1.96], [4.202, 8.471, 5.53], [4.002, 0.462, 10.774], [10.489, 3.211, 3.94], [6.511, 2.248, 9.61], [1.481, 1.739, 10.455], [5.518, 3.691, 2.827], [1.288, 9.147, 10.202], [9.193, 2.797, 6.582], [2.751, 4.14, 10.741], [2.378, 10.184, 0.991], [4.578, 5.669, 0.8], [8.629, 5.771, 4.162], [0.42, 9.223, 2.67], [1.699, 3.905, 4.765], [3.362, 5.794, 5.898], [2.888, 3.944, 2.309], [7.002, 7.989, 9.678], [3.251, 0.594, 6.069], [1.323, 1.26, 3.352], [0.802, 6.692, 4.368], [1.708, 10.296, 4.926], [1.939, 5.086, 8.042], [10.929, 2.611, 1.373], [6.285, 7.209, 7.269], [8.597, 4.359, 1.656], [4.169, 10.199, 3.361], [8.669, 1.39, 0.771], [10.349, 7.614, 0.889], [2.583, 10.873, 8.46], [8.594, 10.118, 10.641], [9.061, 6.76, 6.941], [3.715, 2.867, 8.488], [6.172, 5.443, 9.653], [6.262, 10.688, 9.192], [4.061, 6.976, 9.326], [4.0, 1.204, 2.173], [7.239, 6.827, 0.714], [4.985, 8.786, 0.554], [4.154, 2.433, 4.652], [7.06, 10.874, 3.754], [10.828, 4.69, 6.352], [4.311, 6.32, 3.558], [7.423, 4.669, 7.316], [1.243, 6.57, 10.85], [6.612, 2.06, 6.696], [6.541, 7.827, 4.329], [1.116, 2.077, 7.42], [6.401, 0.09, 0.946], [2.43, 7.464, 1.707], [11.125, 11.137, 10.611], [7.833, 2.354, 3.994], [9.367, 7.004, 9.816]], "Zr": [[8.877, 5.006, 5.921], [3.174, 0.719, 3.995]]}}, "structure_relaxed_by_dft": {"cubic_cell_side_angstrom": 11.243, "positions_angstrom": {"Hf": [[1.011, 8.449, 0.794], [8.496, 8.169, 0.018], [3.762, 4.468, 4.16], [5.699, 9.613, 4.627], [1.452, 0.05, 6.793], [10.185, 8.493, 6.706], [9.874, 10.58, 9.081], [7.962, 2.923, 8.338], [2.496, 5.577, 0.921], [0.943, 3.389, 2.83], [5.403, 7.06, 10.816], [11.096, 2.625, 5.915], [7.312, 0.593, 10.419], [10.624, 1.849, 10.774], [1.295, 5.651, 6.043], [8.058, 10.889, 2.074], [5.31, 6.778, 5.505], [0.017, 10.863, 3.893], [7.819, 6.176, 8.722], [4.389, 10.574, 1.157], [2.048, 11.07, 10.385], [9.108, 2.677, 2.469], [1.813, 3.328, 9.09], [6.77, 9.18, 7.903], [6.083, 2.838, 4.844]], "La": [[10.039, 7.426, 3.257], [8.326, 0.405, 5.724], [4.608, 4.917, 8.069], [6.627, 5.69, 2.608], [1.953, 7.553, 8.816], [10.245, 5.249, 11.183], [4.737, 0.819, 7.946], [2.532, 8.189, 3.918], [4.52, 2.88, 0.713]], "N": [[9.095, 1.224, 9.181], [5.681, 4.708, 5.31], [10.875, 0.621, 5.692], [6.2, 10.408, 6.385], [8.711, 9.62, 7.629]], "O": [[8.646, 4.411, 9.479], [9.597, 0.471, 3.077], [0.111, 9.906, 7.749], [0.654, 7.381, 6.904], [10.049, 9.244, 4.884], [0.634, 5.1, 1.831], [11.11, 3.542, 9.81], [8.437, 9.005, 1.957], [4.206, 8.469, 5.528], [3.994, 0.466, 10.746], [10.481, 3.217, 3.955], [6.492, 2.228, 9.615], [1.469, 1.743, 10.43], [5.529, 3.672, 2.823], [1.233, 9.149, 10.198], [9.2, 2.774, 6.6], [2.76, 4.135, 10.739], [2.382, 10.165, 0.972], [4.59, 5.664, 0.8], [8.616, 5.761, 4.161], [0.427, 9.225, 2.655], [1.699, 3.91, 4.77], [3.35, 5.82, 5.88], [2.882, 3.947, 2.313], [7.015, 7.978, 9.674], [3.258, 0.601, 6.062], [1.312, 1.269, 3.334], [0.781, 6.689, 4.372], [1.713, 10.301, 4.902], [1.944, 5.086, 8.035], [10.929, 2.623, 1.374], [6.285, 7.195, 7.264], [8.621, 4.36, 1.648], [4.175, 10.189, 3.341], [8.657, 1.394, 0.779], [10.332, 7.6, 0.903], [2.582, 10.845, 8.455], [8.597, 10.114, 10.64], [9.074, 6.754, 6.933], [3.72, 2.868, 8.493], [6.163, 5.445, 9.634], [6.259, 10.658, 9.195], [4.064, 7.011, 9.31], [3.977, 1.201, 2.15], [7.24, 6.81, 0.707], [5.011, 8.793, 0.534], [4.137, 2.427, 4.623], [7.04, 10.886, 3.753], [10.826, 4.679, 6.367], [4.311, 6.307, 3.56], [7.421, 4.664, 7.305], [1.25, 6.575, 10.864], [6.602, 2.066, 6.711], [6.539, 7.823, 4.308], [1.125, 2.067, 7.431], [6.386, 0.108, 0.95], [2.45, 7.458, 1.716], [11.116, 11.15, 10.616], [7.84, 2.392, 4.009], [9.383, 7.015, 9.804]], "Zr": [[8.878, 4.982, 5.917], [3.163, 0.708, 3.982]]}}, "run_times": ["melt and quench on the learned potential PET-MAD-S 1.6 (with VASP's single points, to correct its pressure), 6 runs (101 atoms): 7,143 to 11,979 s each on 4 vCPUs (AMD EPYC).", "r²SCAN+rVV10 relaxation in VASP, 6 runs (101 atoms): 568 to 5,389 s each on 16 vCPUs (AMD EPYC, Intel Xeon).", "r²SCAN response to a field in VASP, 4 runs (101 atoms): 2,280 to 4,206 s each on 16 vCPUs (AMD EPYC).", "r²SCAN+rVV10 force constants in VASP, 4 runs (101 atoms): 555 to 1,772 s each on 16 vCPUs (AMD EPYC, Intel Xeon).", "r²SCAN+rVV10 elastic constants in VASP, 6 runs (101 atoms): 830 to 2,378 s each on 16 vCPUs (AMD EPYC, Intel Xeon).", "HSE06 levels in VASP, 4 runs (101 atoms): 349 to 986 s each on 16 vCPUs (AMD EPYC, Intel Xeon).", "r²SCAN optical spectrum in VASP, 4 runs (101 atoms): 990 to 1,593 s each on 16 vCPUs (AMD EPYC)."]}